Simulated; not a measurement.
{"formula": "TiMoZn4", "space_group": "F-43m", "property": "electric field gradients and quadrupole couplings", "method": {"name": "r²SCAN", "program": "dft", "known_error": "In our tests on 74 crystals, 83 quadrupole couplings of various elements lay typically 10% from the measured ones, and within 25% four times in five, though small ones can be far off."}, "notes": ["The gradients are for atoms at rest. Vzz is the tensor's principal value of largest size. A coupling is the size of eQVzz/h, for the isotope's tabulated quadrupole moment Q (Stone, IAEA, INDC(NDS)-0833, 2021)."], "structure": {"cell": {"a": 6.958}, "sites": [["Ti", "4a", 0, 0, 0], ["Mo", "4c", 0.25, 0.25, 0.25], ["Zn", "16e", 0.6247, 0.6247, 0.6247]], "relaxed_in": "r²SCAN", "starting_structure": "a calculated one from the Alexandria database"}, "values": {"sites": {"Ti": {"Vzz_1e21_V_per_m2": 0.0}, "Mo": {"Vzz_1e21_V_per_m2": 0.0}, "Zn": {"Vzz_1e21_V_per_m2": 4.68, "asymmetry": 0.0, "Vzz_axis": "along ⟨111⟩", "isotope": "67Zn", "quadrupole_coupling_size_MHz": 13.8, "highest_NQR_line_MHz": 4.14}}}, "ground_state": {"method": "r²SCAN", "program": "dft", "energy_above_hull_meV_per_atom": 30, "magnetic_order": "none"}, "notes_on_the_results": {"notes": ["Among the atoms of Zn, Vzz lies along 4 different directions."]}, "run_times": {"this_property": ["r²SCAN single point with electric field gradients, 2 runs (6 atoms): 13 s (13×13×13 k-mesh) and 23 s (17×17×17 k-mesh) on 4 vCPUs (AMD EPYC)."]}}